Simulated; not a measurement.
{"formula": "HfPd7Sb2", "space_group": "I4/mmm", "property": "relaxed structure and formation energy", "method": {"name": "r²SCAN", "program": "dft", "known_error": "On compounds other than oxides and halides in our tests, it missed measured formation enthalpies by 0.06 eV per atom and volumes by 1.6% on average. Its competing phases and elements may have used any of our builds. Put on one zero, their energies agreed within 0.13 meV per atom in nine of ten, but about one magnetic run in fifty ended in another state."}, "notes": ["A learned potential took the relaxation's first steps, and DFT finished it. No distortion of lower symmetry was looked for, except any that an order of spins or orbitals brings, so the crystal may be unstable against one.", "The values with spin–orbit coupling rest on a further run, with no atom moved. All the others leave it out.", "The hull is built from a list of measured and predicted phases of these elements, in the same method. Most of those were relaxed by a learned potential and then loosely by DFT, which in a few left the potential's cell as it was.", "In our tests the cohesive energies of 22 transition metals missed by 0.4 eV per atom on average, and a compound carries its elements' errors in proportion.", "The states at the Fermi level are averaged over about 0.1 eV.", "A label such as Pd1 counts that element's sites, in the structure's order.", "The formation energy is relative to hcp Hf, fcc Pd (ferromagnetic in r²SCAN, unlike the real metal; the moments lower that metal by about 10 meV per Pd atom) and rhombohedral Sb.", "Our list of phases has no other structure of this formula, so none was compared."], "structure": {"cell": {"a": 4.008, "c": 22.281}, "sites": [["Hf", "2a", 0, 0, 0], ["Pd", "2b", 0, 0, 0.5], ["Pd", "4d", 0, 0.5, 0.25], ["Pd", "8g", 0, 0.5, 0.088], ["Sb", "4e", 0, 0, 0.3313]], "relaxed_in": "r²SCAN", "before_relaxation": {"source": "a calculated one from the Alexandria database", "space_group": "I4/mmm", "cell": {"a": 4.044, "c": 22.397}, "sites": [["Hf", "2a", 0, 0, 0], ["Pd", "2b", 0, 0, 0.5], ["Pd", "4d", 0, 0.5, 0.25], ["Pd", "8g", 0, 0.5, 0.0882], ["Sb", "4e", 0, 0, 0.3309]]}}, "values": {"formation_energy_eV_per_atom": -0.59, "energy_above_hull_meV_per_atom": 30, "cohesive_energy_eV_per_atom": 4.61, "band_gap_eV": 0.0, "states_at_fermi_level_per_eV_per_atom": 0.31, "unenhanced_sommerfeld_coefficient_mJ_per_K2_per_mol_of_atoms": 0.72, "density_g_per_cm3": 10.83, "volume_Å3_per_atom": 17.89, "magnetic_order": "none", "formation_energy_with_spin_orbit_eV_per_atom": -0.585, "band_gap_with_spin_orbit_eV": 0.0, "states_at_fermi_level_with_spin_orbit_per_eV_per_atom": 0.3, "dimensions_of_bonding": 3, "is_polar": false, "nearest_neighbours_Å": {"Pd–Sb": 2.69, "Hf–Pd": 2.8, "Pd–Pd": 2.8}, "neighbours": {"Hf": "12 Pd (8 at 2.80 and 4 at 2.83 Å) [cuboctahedron]", "Pd1": "8 Pd at 2.80 Å and 4 Hf at 2.83 Å [cuboctahedron]", "Pd2": "4 Sb at 2.70 Å and 4 Pd at 2.83 Å", "Pd3": "2 Sb at 2.69 Å, 2 Hf at 2.80 Å and 6 Pd (2 at 2.80 and 4 at 2.83 Å)", "Sb": "8 Pd (4 at 2.69 and 4 at 2.70 Å) [distorted cube]"}, "lowest_mixture_of_other_formulas": [{"formula": "Pd2Sb", "space_group": "Cmc2_1", "share_of_atoms": 0.6, "formation_energy_eV_per_atom": -0.446, "structure_is_from": "the Materials Project"}, {"formula": "HfPd3", "space_group": "P6_3/mmc", "share_of_atoms": 0.4, "formation_energy_eV_per_atom": -0.881, "structure_is_from": "the Materials Project"}], "energy_above_that_mixture_meV_per_atom": 30}, "notes_on_the_results": {"notes": ["No lower state came from starting with parallel spins."]}, "run_times": {"relaxation_and_ground_state": ["The learned potential PET-MAD, first guess at the structure, which DFT may not use (10 atoms): 14 s on 4 vCPUs (AMD EPYC).", "r²SCAN single point, 5 runs (10 atoms): from 9 s (243 k-points, light settings) to 27 s (576 k-points) on 4 vCPUs (AMD EPYC), summing to 86 s.", "r²SCAN relaxation (10 atoms, 243 k-points, 4 steps): 8 s on 16 vCPUs (AMD EPYC).", "r²SCAN single point with band energies (10 atoms, 256 k-points, bands at 119 k-points): 10 s on 16 vCPUs (AMD EPYC).", "r²SCAN single point with density of states (10 atoms, 147 k-points, 1,176-point k-mesh for the density of states): 23 s on 4 vCPUs (AMD EPYC).", "r²SCAN+SOC single point with density of states (10 atoms, 147 k-points, 1,176-point k-mesh for the density of states): 28 s on 16 vCPUs (AMD EPYC).", "Together these used 20 vCPU-minutes."]}}